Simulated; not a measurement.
{"formula": "K4La3CeS8", "space_group": "R-3m", "property": "orbital make-up of the electronic states", "method": {"name": "r²SCAN+rVV10, with Löwdin's projections of the states", "program": "our DFT code", "known_error": "In our tests on 61 crystals, our DFT code and VASP agreed within 0.05 eV on a centre and 1 point on a share nine times in ten, but another choice of orbitals often changes a share by 10 to 60% of itself, and typically moves a centre by 0.1 eV, or by 0.3 for an early metal's d and 0.7 for a metal's p."}, "notes": ["Our DFT code projects the states on free atoms' orbitals, made orthogonal by Löwdin's method, and our own script averages over energy, so counts and shares are approximate.", "A shell's centre is the mean energy of the middle 80% of its filled states, over all its element's atoms, and its marks are the means around their 10% and 90% points. Its count includes its share of the bonds, so a formally empty shell has one too.", "Energies are from the valence-band top, and states are counted down to −12 eV, or −17 for K 3p, La 5d, Ce 5d and S 3p. A shell may have gaps between its marks, so its centre is a mean and needn't be a level. Weight in a distant band can pull a mark far out, and the centre too.", "The shares of the highest filled and the lowest empty state are means over any states that are degenerate with them. Those within 0.3 eV can differ, since a flatter band nearby can outweigh that state.", "The rest of the states lies in shells that aren't named, such as most elements' outer s, or in no orbital, as between the atoms. Most metals' empty p shells aren't projected on, so their neighbours' counts and shares take in part of that weight.", "The d shells of La and Ce are wide enough to take in part of the neighbours' states, so their weight in the filled states can be too high.", "The f shell of La is empty in the free atom, so its count is mixed in from other states, and its weight in the filled states depends much on the projection.", "These states are calculated without spin–orbit coupling, which would split Ce 4f.", "The remaining notes are on the crystal's structure and ground state.", "r²SCAN leaves the 4f electron of trivalent Ce at the Fermi level, which can make an insulator a metal. A partly filled 4f shell has several states in r²SCAN, and a calculation can end in one that is up to 0.1 eV per atom above the lowest.", "r²SCAN+rVV10 can choose the wrong magnetic order, or give one to a crystal that really has none."], "caution": "The crystal's structure or ground state is in some doubt; see the notes after the results.", "structure": {"cell": {"a": 8.518, "c": 21.764}, "sites": [["K", "3a", 0, 0, 0], ["K", "9e", 0.5, 0, 0], ["La", "9d", 0.5, 0, 0.5], ["Ce", "3b", 0, 0, 0.5], ["S", "6c", 0, 0, 0.2375], ["S", "18h", 0.1654, 0.8346, 0.5705]], "relaxed_in": "r²SCAN+rVV10", "starting_structure": "a calculated one from the Alexandria database"}, "values": {"filled_shells": {"K 3p": {"electrons_per_atom": 6.0, "centre_eV": -14.38, "lower_mark_eV": -14.5, "upper_mark_eV": -14.2}, "La 5d": {"electrons_per_atom": 1.7, "centre_eV": null, "lower_mark_eV": null, "upper_mark_eV": -2.7}, "La 4f": {"electrons_per_atom": 0.2, "centre_eV": -2.47, "lower_mark_eV": -3.3, "upper_mark_eV": -2.2}, "Ce 5d": {"electrons_per_atom": 1.7, "centre_eV": null, "lower_mark_eV": null, "upper_mark_eV": -2.7}, "Ce 4f": {"electrons_per_atom": 1.2, "centre_eV": -0.26, "lower_mark_eV": -2.4, "upper_mark_eV": 0.0}, "S 3p": {"electrons_per_atom": 4.8, "centre_eV": -2.94, "lower_mark_eV": -3.8, "upper_mark_eV": -2.2}}, "shares_within_0.3_eV_of_the_valence_band_top_percent": {"Ce 4f": 99, "La 5d": 1}, "shares_within_0.3_eV_of_the_conduction_band_bottom_percent": {"Ce 4f": 70, "La 5d": 16, "Ce 5d": 4, "S 3p": 3, "La 4f": 2, "the rest": 5}, "shares_of_the_highest_filled_state_percent": {"Ce 4f": 100}, "shares_of_the_lowest_empty_state_percent": {"La 5d": 50, "Ce 5d": 26, "S 3p": 8, "the rest": 17}, "other_spins_edge_below_the_valence_band_top_eV": 2.01, "other_spins_edge_above_the_conduction_band_bottom_eV": 0.05, "top_and_bottom_have_opposite_spins": false}, "ground_state": {"method": "r²SCAN+rVV10", "program": "our DFT code", "energy_above_hull_meV_per_atom": 0, "magnetic_order": "ferromagnetic", "kind_of_order_is_decided_in_this_method": false}, "notes_on_the_results": {"notes": ["Part of La 5d lies far down, among the s bands, which pull its lower mark down to −12.4 eV, and can pull its centre too, which comes out at −4.22 eV, so neither is given as a value.", "Part of Ce 5d lies far down, among the s bands, which pull its lower mark down to −12.4 eV, and can pull its centre too, which comes out at −4.22 eV, so neither is given as a value.", "The highest energy at which K 3p holds most of the states is −14.27 eV, and the next band begins 1.15 eV above that.", "The remaining notes are on the crystal's structure and ground state.", "The magnetic order is undecided, since the lowest states are too close to rank with confidence. The spins lie 8.5 Å or more apart and hardly couple, so they would be paramagnetic at all but the lowest temperatures.", "Beside the open 4f shell of trivalent Ce, the gap in r²SCAN+rVV10 usually opens at the 4f levels, and one of this size was typically a third of HSE06's in our tests."]}, "run_times": {"this_property": ["Our DFT code, r²SCAN+rVV10 single point with density of states (16 atoms, 5×5×5 k-mesh, 8×8×8 k-mesh for the density of states, spin-polarised): 52 s on 16 vCPUs (AMD EPYC)."]}}